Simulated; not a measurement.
{"formula": "La3Ir2Ge4", "space_group": "C2/m", "property": "plasma frequency and Fermi velocity", "method": {"name": "r²SCAN", "program": "The DFT code and BoltzTraP2 26.3.1", "known_error": "In our tests on 28 metals, its plasma frequencies missed the measured ones by 13% in the median and were mostly too high, most of all in the magnets Fe and FeSn, at 1.7 and 2.6 times the measured."}, "notes": ["BoltzTraP2 interpolated the bands from 853 irreducible k-points. The sums over the Fermi surface are at 300 K, without spin–orbit coupling. The plasma frequency is Drude's, unscreened. All electrons are taken to have one mean free path λ, which isn't calculated. Correlations that make electrons heavier are left out."], "values": {"plasma_frequency_eV": 2.71, "rms_fermi_velocity_1e5_m_per_s": 3.92, "resistivity_times_mean_free_path_1e-16_ohm_m2": 28.3, "lowest_plasma_frequency_eV": 2.1, "highest_plasma_frequency_eV": 3.01, "resistivity_times_mean_free_path_along_best_axis_1e-16_ohm_m2": 24.2, "resistivity_times_mean_free_path_along_worst_axis_1e-16_ohm_m2": 42.2}, "structure": {"cell": {"a": 11.626, "b": 4.338, "c": 8.473, "beta": 109.66}, "sites": [["La", "2a", 0, 0, 0], ["La", "4i", 0.3869, 0, 0.3099], ["Ir", "4i", 0.3017, 0, 0.6362], ["Ge", "4i", 0.1073, 0, 0.3929], ["Ge", "4i", 0.2886, 0, 0.9234]], "relaxed_in": "r²SCAN", "starting_structure": "a calculated one from the Alexandria database"}, "ground_state": {"method": "r²SCAN", "program": "dft", "energy_above_hull_meV_per_atom": 34, "magnetic_order": "none"}, "notes_on_the_results": {"notes": ["The plasma frequency is 3.01 eV along b, 2.93 at 19° from a and 2.10 at 19° from the normal to the ab plane, with a root mean square of 2.71. On their own k-mesh, these sums have 0.41 states per eV and atom at the Fermi level.", "The resistivity times λ is 24.2 × 10⁻¹⁶ Ω m² at 19° from a, 24.4 along b and 42.2 at 19° from the normal to the ab plane, with a harmonic mean of 28.3.", "The remaining notes are on the crystal's structure and ground state.", "Another structure of this formula, one from Alexandria in space group C2/m too but with its atoms arranged differently, lies 18 meV per atom below the crystal."]}, "run_times": {"this_property": ["r²SCAN single point with band energies, 5 runs (9 atoms, 240 k-points): from 11 s (bands at 128 k-points) to 27 s (bands at 853 k-points) on 16 vCPUs, summing to 1.7 min.", "BoltzTraP2, band interpolation and Boltzmann transport, 3 runs (9 atoms, 6 bands): from 3 s (128 irreducible k-points) to 6 s (853 irreducible k-points) on 4 vCPUs (AMD EPYC), summing to 13 s.", "Together these used 28 vCPU-minutes."]}}